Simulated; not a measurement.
{"material": "amorphous Hf₅₇Al₄₃ oxynitride with 23% N", "family": "amorphous high-κ oxides", "design": {"base": "Hf", "second": "Al", "second_percent": 43, "third": null, "third_percent": 0, "fourth": null, "fourth_percent": 0, "nitrogen": 23}, "nominal_atomic_percent": {"Al": 16.53, "Hf": 21.92, "N": 14.16, "O": 47.39}, "method": "One cell of this glass, which learned potentials quenched from the melt and DFT then relaxed. One cell's values scatter about the glass's. Springs kept the hot anions from pairing. So fast a quench leaves more disorder than a real glass has, and the composition may really crystallise or unmix. VASP then calculated the cells in r²SCAN+rVV10 at one k-point, without spin. A cell counts as relaxed if no force is over 0.15 eV/Å. A learned potential proposes how the ions follow a strain or a field, and directions in which it slides are pinned. That can leave one cell's modulus a fifth too high. The moduli are Voigt's averages, an upper bound. Neighbours are counted within 1.32 times the cation's usual distance to its three nearest anions, and their means are over the cations. The mean bond length averages each kind of bond's median. The formation energy is from the elements' crystals and molecules, whose runs had their own cutoff and k-meshes, with no correction. The electrons' responses are plain r²SCAN's. The spectrum is of independent electrons on a finer mesh, with the empty bands raised by HSE06's shift. Tauc's line is fitted where α is 30,000 to 200,000 per cm, and no gap is given where it ends well below the cells' lowest transitions. The index is at 633 nm, from ε∞ in a finite field, with that spectrum's dispersion.", "check_against_measurements": {"summary": "Against measurements on dense films and bulk glasses of oxides and oxynitrides, this method's mean error, and its root-mean-square error in a change, were: density 1% low and 5% (45 cases); Young's modulus 18% low and 21% (29 cases); index 1% high and 3% (34 cases); dielectric constant κ 3% low and 37% (76 cases); Tauc gap 13% low and 23% (31 cases, and 1 with no value). Over amorphous materials of all sorts, they were 1% high and 2% for 50 bond lengths, and 1% high and 13% for 53 coordination numbers. No formation energy or thermal conductivity was compared.", "properties": {"density": {"bar": "met", "least_change_taken_as_resolved": "12%"}, "Young's modulus": {"bar": "missed, with an error in a change of 21% (23% among films), against a bar of 11% and 64% for predicting no change", "least_change_taken_as_resolved": "26%"}, "refractive index": {"bar": "missed, with an error in a change of 4.1% among films, against a bar of 3.5% and 19% for predicting no change", "least_change_taken_as_resolved": "7%"}, "dielectric constant κ": {"bar": "missed, with an error in a change of 37% (45% among films), against a bar of 15% and 90% for predicting no change", "least_change_taken_as_resolved": "57%"}, "Tauc gap": {"bar": "missed, with an error in a change of 23%, against a bar of 9% and 39% for predicting no change", "least_change_taken_as_resolved": "26%"}, "mean bond length": {"bar": "missed, with an error in a change of 2.7% among films, against a bar of 2% and 22% for predicting no change", "least_change_taken_as_resolved": "4%"}, "mean coordination number": {"bar": "missed, with an error in a change of 13% (15% among films), against a bar of 10% and 69% for predicting no change", "least_change_taken_as_resolved": "17%"}}}, "atoms_in_the_cell": {"Al": 16, "Hf": 22, "N": 14, "O": 47}, "density_g_per_cm3": 7.556, "youngs_modulus_gpa": 170.789, "mean_coordination": 5.5, "mean_bond_length_angstrom": 2.019, "formation_energy_ev_per_atom": -3.031, "static_dielectric_constant": 16.132, "refractive_index": 2.106, "tauc_gap_ev": 4.198, "bulk_modulus_gpa": 135.063, "shear_modulus_gpa": 66.236, "electronic_dielectric_constant": 4.274, "hse06_gap_between_levels_at_gamma_ev": 4.174, "failures": [], "structure_from_the_learned_potential": {"cubic_cell_side_angstrom": 10.544, "positions_angstrom": {"Al": [[9.169, 8.13, 7.854], [6.87, 0.012, 7.914], [9.316, 7.008, 5.127], [2.964, 9.461, 3.872], [3.081, 2.846, 5.341], [5.559, 7.25, 2.774], [9.598, 4.973, 7.71], [4.547, 2.615, 8.331], [0.428, 9.056, 5.472], [0.566, 6.505, 9.993], [1.331, 9.11, 8.592], [0.315, 2.58, 6.506], [6.56, 7.83, 5.898], [2.233, 4.842, 8.22], [5.487, 7.283, 10.295], [7.852, 3.27, 9.189]], "Hf": [[3.85, 10.502, 9.408], [8.984, 4.355, 4.163], [8.354, 9.146, 3.11], [4.328, 0.052, 6.351], [0.506, 1.491, 3.687], [8.421, 1.748, 1.694], [6.327, 4.055, 0.982], [7.312, 2.603, 6.317], [10.463, 3.823, 0.37], [1.361, 5.361, 5.471], [6.091, 10.125, 1.064], [5.177, 4.875, 5.081], [8.272, 6.598, 1.271], [3.757, 7.564, 7.125], [9.552, 0.824, 8.975], [3.114, 5.169, 2.123], [5.424, 1.453, 3.459], [3.097, 8.319, 0.987], [5.807, 5.157, 8.268], [0.361, 10.117, 1.2], [3.074, 2.095, 1.032], [0.435, 7.014, 2.595]], "N": [[10.12, 5.824, 0.868], [9.801, 5.326, 5.82], [3.011, 9.518, 7.855], [4.687, 0.938, 1.557], [7.876, 1.662, 8.052], [9.599, 0.302, 2.744], [1.315, 2.862, 4.98], [5.252, 0.791, 8.212], [8.297, 3.54, 0.516], [5.988, 3.517, 9.531], [9.076, 6.339, 3.385], [4.87, 9.003, 10.375], [9.628, 8.394, 1.627], [5.429, 6.454, 6.372]], "O": [[1.679, 1.084, 2.212], [6.852, 8.214, 1.637], [1.732, 7.782, 9.689], [1.322, 4.961, 9.677], [3.265, 1.96, 9.614], [1.566, 5.392, 3.475], [7.633, 0.518, 0.24], [6.922, 6.266, 10.083], [7.128, 4.165, 4.811], [4.444, 5.962, 3.54], [2.167, 6.379, 7.199], [4.315, 3.724, 1.379], [2.337, 10.137, 0.263], [6.21, 1.19, 5.437], [5.579, 3.59, 6.819], [4.649, 6.807, 8.828], [0.035, 9.743, 9.676], [9.31, 8.898, 4.85], [8.297, 9.581, 8.374], [4.224, 8.67, 2.694], [7.816, 4.535, 7.769], [3.884, 0.402, 4.338], [1.341, 10.296, 4.699], [6.951, 0.088, 2.891], [6.782, 2.702, 2.491], [6.662, 7.948, 4.148], [6.004, 9.291, 6.782], [2.015, 6.613, 1.297], [10.213, 1.533, 0.306], [6.697, 5.67, 2.182], [9.833, 6.611, 8.619], [3.832, 4.3, 8.402], [9.715, 3.554, 8.957], [1.672, 8.856, 2.512], [0.917, 4.119, 7.256], [3.251, 4.587, 5.734], [4.355, 3.071, 4.099], [1.769, 3.664, 1.392], [0.703, 7.378, 4.852], [3.524, 8.664, 5.414], [0.202, 8.788, 7.209], [8.195, 7.432, 6.54], [9.257, 2.616, 5.574], [3.501, 1.891, 6.745], [0.289, 1.216, 7.588], [4.516, 6.652, 1.104], [9.812, 3.049, 2.771]]}}, "structure_relaxed_by_dft": {"cubic_cell_side_angstrom": 10.526, "positions_angstrom": {"Al": [[9.152, 8.111, 7.854], [6.85, 0.007, 7.88], [9.293, 6.991, 5.126], [2.964, 9.438, 3.848], [3.076, 2.853, 5.322], [5.552, 7.238, 2.777], [9.587, 4.945, 7.704], [4.535, 2.619, 8.3], [0.444, 9.034, 5.475], [0.568, 6.49, 9.991], [1.325, 9.104, 8.581], [0.317, 2.57, 6.491], [6.547, 7.813, 5.893], [2.219, 4.833, 8.209], [5.484, 7.262, 10.28], [7.82, 3.255, 9.176]], "Hf": [[3.856, 10.504, 9.392], [8.97, 4.342, 4.147], [8.346, 9.14, 3.111], [4.29, 0.046, 6.327], [0.509, 1.482, 3.695], [8.395, 1.741, 1.716], [6.303, 4.062, 0.971], [7.299, 2.606, 6.303], [10.439, 3.803, 0.388], [1.359, 5.357, 5.469], [6.109, 10.104, 1.039], [5.172, 4.865, 5.066], [8.269, 6.576, 1.293], [3.754, 7.557, 7.123], [9.527, 0.851, 8.972], [3.109, 5.154, 2.12], [5.421, 1.448, 3.447], [3.096, 8.306, 0.97], [5.792, 5.152, 8.255], [0.362, 10.103, 1.197], [3.067, 2.085, 1.025], [0.447, 7.005, 2.604]], "N": [[10.115, 5.808, 0.894], [9.777, 5.311, 5.815], [3.004, 9.505, 7.845], [4.704, 0.94, 1.52], [7.846, 1.649, 8.031], [9.584, 0.302, 2.75], [1.306, 2.889, 4.965], [5.236, 0.804, 8.169], [8.267, 3.526, 0.511], [5.963, 3.492, 9.5], [9.051, 6.329, 3.382], [4.869, 8.982, 10.349], [9.623, 8.386, 1.622], [5.412, 6.436, 6.365]], "O": [[1.693, 1.073, 2.224], [6.853, 8.198, 1.639], [1.722, 7.781, 9.693], [1.305, 4.939, 9.665], [3.248, 1.967, 9.59], [1.577, 5.39, 3.472], [7.662, 0.523, 0.223], [6.899, 6.214, 10.081], [7.123, 4.178, 4.812], [4.428, 5.965, 3.54], [2.163, 6.373, 7.195], [4.309, 3.708, 1.383], [2.335, 10.129, 0.262], [6.222, 1.184, 5.403], [5.56, 3.579, 6.793], [4.641, 6.801, 8.817], [0.029, 9.742, 9.65], [9.312, 8.874, 4.837], [8.269, 9.56, 8.362], [4.229, 8.65, 2.686], [7.803, 4.51, 7.751], [3.871, 0.405, 4.307], [1.339, 10.287, 4.7], [6.958, 0.119, 2.86], [6.778, 2.729, 2.513], [6.645, 7.944, 4.144], [5.963, 9.263, 6.77], [2.017, 6.606, 1.298], [10.213, 1.531, 0.328], [6.672, 5.668, 2.2], [9.808, 6.587, 8.621], [3.822, 4.308, 8.378], [9.692, 3.5, 8.947], [1.683, 8.847, 2.511], [0.9, 4.111, 7.251], [3.245, 4.586, 5.722], [4.344, 3.07, 4.075], [1.767, 3.653, 1.397], [0.709, 7.358, 4.846], [3.49, 8.651, 5.401], [0.2, 8.752, 7.204], [8.178, 7.422, 6.531], [9.246, 2.603, 5.546], [3.486, 1.891, 6.719], [0.281, 1.192, 7.55], [4.51, 6.632, 1.099], [9.804, 3.047, 2.743]]}}, "run_times": ["melt and quench on the learned potential PET-MAD-S 1.6 (with VASP's single points, to correct its pressure), 6 runs (96 to 104 atoms): 4,030 to 7,726 s each on 4 vCPUs (AMD EPYC, Intel Xeon).", "r²SCAN+rVV10 relaxation in VASP, 6 runs (96 to 104 atoms): 230 to 522 s each on 16 vCPUs (AMD EPYC, Intel Xeon).", "r²SCAN response to a field in VASP, 4 runs (96 to 104 atoms): 817 to 2,338 s each on 16 vCPUs (AMD EPYC, Intel Xeon).", "r²SCAN+rVV10 force constants in VASP, 4 runs (96 to 104 atoms): 442 to 661 s each on 16 vCPUs (AMD EPYC, Intel Xeon).", "r²SCAN+rVV10 elastic constants in VASP, 6 runs (96 to 104 atoms): 572 to 2,101 s each on 16 vCPUs (AMD EPYC, Intel Xeon).", "HSE06 levels in VASP, 4 runs (96 to 104 atoms): 149 to 360 s each on 16 vCPUs (AMD EPYC).", "r²SCAN optical spectrum in VASP, 4 runs (96 to 104 atoms): 556 to 817 s each on 16 vCPUs (AMD EPYC, Intel Xeon)."]}